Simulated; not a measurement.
{"formula": "Pb2Sb2O7", "space_group": "Ima2", "property": "Pockels effect", "method": {"name": "r²SCAN perturbation theory for χ⁽²⁾, the Raman tensors, the Born charges and the vibrations at Γ, in a clamped cell at 0 K and at low optical frequency", "program": "The DFT code, with our own scripts for combining those by Veithen, Gonze and Ghosez's formula", "known_error": "In our tests on ten bulk crystals with gaps over 1.5 eV in r²SCAN, a main entry was typically 16% from the measured one and 0.6 to 1.3 times it, but three or four times off against films of AlN and GaN, and other entries were rougher."}, "notes": ["r is in Voigt's notation, with x, y and z along a, b and c. Symmetry gives the entries that aren't listed, and all change sign in the inverted crystal.", "Each largest value is over all polarisations of the light and directions of the field. The field's sense, which isn't given, is the one that makes r positive, and its parts' signs follow that.", "A field E changes the refractive index n by −n³rE/2.", "Where a cation has a lone pair, as Pb, Bi and Sn can, r²SCAN can greatly overstate the polar distortion, as it did in PbTiO₃ and Sn₂P₂S₆.", "The values leave out spin–orbit coupling.", "The remaining notes are on the crystal's structure and ground state.", "The gap in r²SCAN is typically 20 to 30% too narrow, by our tests."], "values": {"largest_r_pm_per_V": 2.14, "largest_n3r_pm_per_V": 24.1, "largest_n3r_over_the_permittivity_along_the_field_pm_per_V": 1.07, "of_the_largest_r": {"light_polarised": "at θ = 65° from z and φ = 90° from x", "field": "at θ = 20° from z and φ = 90° from x", "electrons_part_pm_per_V": 0.22, "ions_part_pm_per_V": 1.92, "clamped_permittivity_along_the_field": 22.7, "vibrations_that_give_most": [{"frequency_cm-1": 90, "part_pm_per_V": 1.39, "kinetic_energy": "49% on Pb, 39% on Sb and 12% on O"}, {"frequency_cm-1": 53, "part_pm_per_V": -0.62, "kinetic_energy": "97% on Pb"}, {"frequency_cm-1": 208, "part_pm_per_V": 0.6, "kinetic_energy": "52% on Sb and 45% on O"}]}, "of_the_largest_n3r_over_the_permittivity": {"light_polarised": "at θ = 59° from z and φ = 90° from x", "field": "at θ = 32° from z and φ = 90° from x", "refractive_index": 2.239, "r_pm_per_V": 2.11, "electrons_part_pm_per_V": 0.23, "ions_part_pm_per_V": 1.88, "clamped_permittivity_along_the_field": 22.1, "vibrations_that_give_most": [{"frequency_cm-1": 90, "part_pm_per_V": 1.23, "kinetic_energy": "49% on Pb, 39% on Sb and 12% on O"}, {"frequency_cm-1": 53, "part_pm_per_V": -0.57, "kinetic_energy": "97% on Pb"}]}, "r_pm_per_V": {"r23": 2.11, "r33": 1.54, "r42": 0.95, "r13": 0.4, "r51": 0.21}, "electrons_parts_pm_per_V": {"r23": 0.24, "r33": -0.15, "r42": 0.24, "r13": -0.21, "r51": -0.21}, "ions_parts_pm_per_V": {"r23": 1.87, "r33": 1.69, "r42": 0.71, "r13": 0.61, "r51": 0.42}, "refractive_indices_for_light_polarised": {"along a": 2.217, "along b": 2.244, "along c": 2.227}}, "structure": {"cell": {"a": 10.47, "b": 7.903, "c": 7.505}, "sites": [["Pb", "4a", 0, 0, 0], ["Pb", "4b", 0.25, 0.2072, 0.2797], ["Sb", "4a", 0, 0, 0.5134], ["Sb", "4b", 0.25, 0.7477, 0.2613], ["O", "4b", 0.25, 0.6587, 0.5122], ["O", "8c", 0.0891, 0.2136, 0.5063], ["O", "8c", 0.1159, 0.577, 0.2132], ["O", "8c", 0.1215, 0.572, 0.8142]], "relaxed_in": "r²SCAN", "starting_structure": "a calculated one from the Materials Project"}, "ground_state": {"method": "r²SCAN", "program": "dft", "energy_above_hull_meV_per_atom": 4, "magnetic_order": "none"}, "notes_on_the_results": {"notes": ["The electrons' response keeps r²SCAN's own gap, which is about 2.5 eV on its k-mesh, though a mesh can miss the band edges. The cell is clamped, as above its acoustic resonances, so the part that a piezoelectric strain adds is left out.", "The product n³r is largest for about the same light and field as r."]}, "run_times": {"this_property": ["r²SCAN DFPT Raman tensors and χ⁽²⁾ with their ground state (22 atoms, 3×3×3 k-mesh, further k-points of its own for the field's response): 92 s on 16 vCPUs (AMD EPYC).", "r²SCAN DFPT Γ-point phonons, permittivity and Born charges with their ground state (22 atoms, 48 k-points, further k-points of its own for the field's response): 53 s on 16 vCPUs (AMD EPYC).", "Together these used 39 vCPU-minutes."]}}